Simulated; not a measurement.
{"formula": "Hf6RhSb2", "space_group": "P-62m", "property": "electron–phonon coupling and superconductivity", "method": {"name": "Harmonic phonons and their coupling to the electrons by linear response in PBEsol, with spin–orbit coupling, and then the isotropic Eliashberg equations, with an assumed μ* of 0.13, the conventional value (arXiv:cond-mat/9604124), which we take at the phonons' root mean square energy", "program": "dft", "known_error": "In our tests on 11 heavy superconductors it gave 0.4 to 3.4 times the measured transition temperatures, and typically 0.8 times."}, "notes": ["The mesh of phonons stands for a supercell 14 Å wide. The electrons' smearing of 0.4 eV, with which the phonons were calculated, can hide a weak charge-density wave. For the sums over the Fermi surface, the phonons and their coupling were interpolated onto a much denser mesh.", "A transition temperature of zero means that none was found down to 0.1 K.", "Our own script gets the gap at 0 K, which is Δ and not 2Δ, from the isotropic transition by Mitrović's fit, the coherence length from that gap, and the penetration depth from λ and the plasma energy, as means over directions for a crystal without defects.", "It's in PBEsol since we don't run r²SCAN's linear response with spin–orbit coupling."], "caution": "Some of these results are doubtful; see the notes after them.", "values": {"electron_phonon_coupling_lambda": 0.37, "lambda_by_the_element_that_moves": {"Hf": 0.26, "Rh": 0.05, "Sb": 0.05}, "three_lowest_branches_share_of_lambda_percent": 27, "most_strongly_coupled_share_of_the_zone_that_gives_half_of_lambda_percent": 32, "superconducting_temperature_K": 0.11, "superconducting_temperature_at_other_mu_star_K": {"0.10": 0.3, "0.16": 0}, "superconducting_temperature_anisotropic_K": 0.12, "superconducting_temperature_by_mcmillans_formula_K": 0.12, "superconducting_temperature_by_allen_and_dynes_formula_K": 0.12, "superconducting_gap_meV": 0.016, "london_penetration_depth_nm": 68, "coherence_length_nm": 3900, "sommerfeld_coefficient_with_phonon_enhancement_mJ_per_K2_per_mol_of_formula_units": 16, "states_of_both_spins_at_fermi_level_per_eV_per_atom": 0.55, "plasma_energy_eV": 3.4, "root_mean_square_fermi_speed_1e6_m_per_s": 0.4, "coupling_weighted_logarithmic_mean_phonon_energy_meV": 12, "coupling_weighted_root_mean_square_phonon_energy_meV": 14, "lambda_times_mean_square_phonon_energy_meV2": 70, "phonon_energy_below_which_half_of_lambda_lies_meV": 11, "highest_phonon_energy_meV": 25}, "structure": {"cell": {"a": 7.782, "c": 3.599}, "sites": [["Hf", "3f", 0.4018, 0, 0], ["Hf", "3g", 0.7516, 0, 0.5], ["Rh", "1a", 0, 0, 0], ["Sb", "2d", "1/3", "2/3", 0.5]], "relaxed_in": "r²SCAN", "starting_structure": "a calculated one from the Open Quantum Materials Database"}, "ground_state": {"method": "r²SCAN", "program": "dft", "energy_above_hull_meV_per_atom": 0, "magnetic_order": "none"}, "notes_on_the_results": {"notes": ["The values aren't for the structure given, but for the one to which it relaxes again in PBEsol without spin–orbit coupling, where its volume is 2.3% smaller.", "The anisotropic transition temperature is from equations that let the gap vary over the Fermi surface, and follow the density of states away from the Fermi level. At a quarter of that temperature, the middle 90% of the states at the Fermi level have gaps of 0.012 to 0.021 meV, a spread of 50% of their mean. With a transition under 1 K, that spread is unsure, and isn't among the values.", "With an eighth of the points on the mesh for the Fermi surface, λ comes out within 1%, and the transition within 0.1 K. The full mesh's density of states is within 3% of the converged one. The phonons' own mesh wasn't refined."]}, "run_times": {"this_property": ["PBEsol single point, 2 runs (9 atoms): 15 s (63 k-points) and 48 s (686 k-points) on 4 vCPUs (Intel Xeon).", "PBEsol relaxation (9 atoms, 275 k-points, 6 steps): 53 s on 4 vCPUs (Intel Xeon).", "PBEsol+SOC DFPT electron–phonon coupling with its ground state, Boltzmann resistivity and Eliashberg equations (9 atoms, 128 k-points, 16-point q-mesh, 3,456-point fine k- and q-mesh): 56 min on 60 vCPUs (Intel Xeon).", "Together these used 56 vCPU-hours."]}}